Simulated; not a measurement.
{"formula": "AgRu3O12", "space_group": "R3c", "property": "Mössbauer parameters", "of": {"nucleus": "99Ru"}, "method": {"name": "r²SCAN", "program": "dft", "known_error": "In our tests its isomer shifts missed 11 measured ones by 0.06 mm/s on average, of a range of 1.9."}, "notes": ["The parameters are for atoms at rest. Velocities are for the γ ray of 89.4 keV. The coupling is eQVzz, for the excited level's tabulated quadrupole moment Q of +231 mb (Stone, IAEA, INDC(NDS)-0833, 2021).", "The hyperfine field rests on the calculated magnetic order, leaves out its orbital and dipolar parts, which can be as large, and isn't given as a value. In our tests on two oxides, with parallel spins, it was 0.9 and 2.9 times the measured one.", "The isomer shift is against Ru metal, from the density at the nucleus by a straight line that is fitted to the measured shifts of 11 sites. Four of those are complex ions, which we calculated in salts of our own choice. We haven't compared this nucleus's calculated couplings with measured ones.", "The gradients are those of the magnetic state, whose order, uneven filling of the orbitals or slight distortion can give a site a gradient or an asymmetry that the structure's symmetry forbids.", "Where the asymmetry is near 1, the signs and Vzz's axis say little.", "The remaining notes are on the crystal's structure and ground state.", "r²SCAN can choose the wrong magnetic order, or give one to a crystal that really has none."], "caution": "The crystal's structure or ground state is in some doubt; see the notes after the results.", "structure": {"cell": {"a": 8.785, "c": 30.509}, "sites": [["Ag", "6a", 0, 0, 0], ["Ru", "18b", 0.0417, 0.3122, 0.085], ["O", "18b", 0.1114, 0.2565, 0.0382], ["O", "18b", 0.1503, 0.3836, 0.4038], ["O", "18b", 0.2163, 0.4311, 0.1191], ["O", "18b", 0.2255, 0.4315, 0.2777]], "relaxed_in": "r²SCAN", "starting_structure": "a calculated one from the Alexandria database"}, "values": {"sites": {"Ru": {"isomer_shift_mm_per_s": 0.91, "quadrupole_coupling_mm_per_s": 0.46, "Vzz_1e21_V_per_m2": 5.98, "asymmetry": 0.83, "Vzz_axis": "at 46° to its shortest bond (to O)", "contact_hyperfine_field_T": null}}}, "ground_state": {"method": "r²SCAN", "program": "dft", "energy_above_hull_meV_per_atom": 78, "magnetic_order": "ferromagnetic", "kind_of_order_is_decided_in_this_method": false}, "notes_on_the_results": {"notes": ["At Ru the calculation gives a contact hyperfine field of −6.3 T, counted as positive along the crystal's net spin moment.", "By Löwdin's projections, Ru's d orbitals hold 5.81 electrons, and dxy + dx²−y² − (dxz + dyz)/2 − dz² is +0.11, with z along the axis of Vzz. These counts move charge from anions to cations, so they compare only between sites with like neighbours, and to about 0.03 electron. A positive imbalance makes Vzz more positive, but uneven p orbitals, which aren't counted, often outweigh it.", "The remaining notes are on the crystal's structure and ground state.", "The magnetic order is undecided, since a rougher run with opposed spins, which are slight within the atomic spheres, ended near or below parallel spins and wasn't followed up.", "In r²SCAN, a gap as narrow as this crystal's is often half the real one, or less."]}, "run_times": {"this_property": ["r²SCAN single point with electric field gradients, 2 runs (32 atoms, spin-polarised): 89 s (108 k-points) and 2.2 min (196 k-points) on 16 vCPUs (AMD EPYC).", "r²SCAN single point (32 atoms, 196 k-points, spin-polarised): 3.1 min on 16 vCPUs (AMD EPYC).", "Together these used 1.8 vCPU-hours."]}}